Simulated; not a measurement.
{"material": "β-AlGaO₃/β-Al₀.₅Ga₁.₅O₃ on β-AlGaO₃(001)", "family": "junctions of β-Ga₂O₃'s alloys", "design": {"substrate": "beta-AlGaO3", "face": "001", "first": "beta-AlGaO3", "second": "beta-Al0.5Ga1.5O3"}, "junction": "β-AlGaO₃/β-Al₀.₅Ga₁.₅O₃ on β-AlGaO₃(001)", "structure": "β-gallia", "substrate": "β-AlGaO₃", "face": "(001)", "method": {"program": "dft", "version": "0.2.0 for most permittivities and relaxations of superlattices", "settings": "PAW at 520 eV. Each layer is relaxed in r²SCAN as a strained bulk crystal. Its band edges are those of a dielectric-dependent hybrid, which is PBE0 with its share of exact exchange set once to the inverse of the layer's electronic permittivity in r²SCAN. r²SCAN adds the shifts from a finer k-mesh and from spin–orbit coupling. The potentials at the atoms of an r²SCAN superlattice line up the two layers, whose middles are held while the interfaces relax, and the barriers are the mean of its two interfaces'."}, "check_against_measurements": {"summary": "The barrier for electrons was compared with 10 measured junctions of β-(Al,Ga)₂O₃ on β-Ga₂O₃ (Bhuiyan et al., 2020, 2021 and 2023; Wakabayashi et al., 2018), each a valence offset from photoemission plus measured gaps, with up to 52% Al, which was rounded to eighths. Its mean error was 0.07 eV in a value and 0.12 eV in a change between two junctions, but nine of the ten come from one laboratory and are uncertain by 0.15 to 0.2 eV, and four are on (100), which isn't offered here since its calculated value depends by up to 0.2 eV on where the alloy's cell is cut. The barrier for holes, on which the type of alignment rests, failed its check, and the face's effect, alloys with In or more Al, other substrates and the gaps are unchecked.", "properties": {"barrier for electrons": {"bar": "met", "least_change_taken_as_resolved": "0.2 eV"}}, "failed": {"barrier for holes": "an error in a change of 0.133 eV, against a bar of 0.06 and 0.125 for predicting no change"}}, "warnings": "An alloy is one small ordered cell, the interfaces are undoped, and the atoms don't vibrate. Whether a layer could be grown, or would relax its strain, separate or take another structure, is untested.", "definitions": "The barrier for electrons is the second layer's conduction edge less the first's, and that for holes is the first's valence edge less the second's. Of the four methods, the last is the result, and the only one that the check against measurements speaks of. The substrate only sets the lattice in the plane. Strain is positive under tension, against a lattice that in an alloy is interpolated linearly between calculated ones.", "barriers_from_the_first_layer_into_the_second_eV": {"r²SCAN": {"electrons": -0.48, "holes": 0.001}, "HSE06": {"electrons": -0.462, "holes": -0.034}, "dielectric-dependent hybrid": {"electrons": -0.532, "holes": -0.157}, "that hybrid with spin–orbit coupling": {"electrons": -0.532, "holes": -0.157}}, "calculated_alignment": "straddling (type I)", "layers": [{"material": "β-AlGaO₃", "is_an_ordered_model_of_an_alloy": true, "strains_along_the_cell_vectors_in_the_plane_percent": [0.0, 0.0], "principal_strains_in_the_plane_percent": [0.0, 0.0], "strain_along_the_growth_percent": -0.18, "mean_bonds_A": {"Al–O": 1.931, "Ga–O in tetrahedra": 1.842}, "electronic_permittivity_r2scan": 3.34, "share_of_exact_exchange": 0.299, "orbitals_of_the_edges_r2scan": {"valence": {"O 2p": 0.982, "Ga 4p": 0.007}, "conduction": {"O 2s": 0.309, "O 2p": 0.058, "Al 3s": 0.198, "Ga 4s": 0.426, "Ga 4p": 0.008}}, "gap_eV": {"r²SCAN": 3.946, "HSE06": 5.096, "dielectric-dependent hybrid": 6.348, "that hybrid with spin–orbit coupling": 6.349}, "structure_before_relaxing_A": {"symbols": ["O", "O", "O", "O", "O", "O", "O", "O", "O", "O", "O", "O", "Al", "Al", "Al", "Al", "Ga", "Ga", "Ga", "Ga"], "cell": [[12.031, 0.0, 0.0], [0.0, 2.974, 0.0], [-1.37547, 0.0, 5.545978]], "positions": [[1.833813, 0.0, 0.610058], [7.849313, 1.487, 0.610058], [5.61388, 0.0, 1.425316], [11.62938, 1.487, 1.425316], [9.348556, 0.0, 2.423593], [3.333056, 1.487, 2.423593], [1.306973, 0.0, 3.122386], [7.322473, 1.487, 3.122386], [5.04165, 0.0, 4.120662], [-0.97385, 1.487, 4.120662], [8.821716, 0.0, 4.935921], [2.806216, 1.487, 4.935921], [7.508562, 0.0, 1.741437], [1.493062, 1.487, 1.741437], [3.146967, 0.0, 3.804541], [9.162467, 1.487, 3.804541], [10.666239, 0.0, 1.136926], [4.650739, 1.487, 1.136926], [-0.010709, 0.0, 4.409053], [6.004791, 1.487, 4.409053]]}, "structure_after_relaxing_A": {"symbols": ["O", "O", "O", "O", "O", "O", "O", "O", "O", "O", "O", "O", "Al", "Al", "Al", "Al", "Ga", "Ga", "Ga", "Ga"], "cell": [[12.031, 0.0, 0.0], [0.0, 2.974, 0.0], [-1.41516, 0.0, 5.535791]], "positions": [[1.809234, -0.0, 0.648002], [7.824734, 1.487, 0.648002], [5.663588, -0.0, 1.438131], [11.679088, 1.487, 1.438131], [9.301031, -0.0, 2.425845], [3.285531, 1.487, 2.425845], [1.314809, -0.0, 3.109946], [7.330309, 1.487, 3.109946], [4.952252, -0.0, 4.09766], [-1.063248, 1.487, 4.09766], [8.806607, -0.0, 4.887789], [2.791107, 1.487, 4.887789], [7.492344, -0.0, 1.759351], [1.476844, 1.487, 1.759351], [3.123496, -0.0, 3.77644], [9.138996, 1.487, 3.77644], [10.650722, -0.0, 1.130637], [4.635222, 1.487, 1.130637], [-0.034882, -0.0, 4.405154], [5.980618, 1.487, 4.405154]]}}, {"material": "β-Al₀.₅Ga₁.₅O₃", "is_an_ordered_model_of_an_alloy": true, "strains_along_the_cell_vectors_in_the_plane_percent": [-0.91, -1.1], "principal_strains_in_the_plane_percent": [-1.1, -0.91], "strain_along_the_growth_percent": 0.57, "mean_bonds_A": {"Al–O": 1.931, "Ga–O": 1.98, "Ga–O in tetrahedra": 1.838}, "electronic_permittivity_r2scan": 3.55, "share_of_exact_exchange": 0.282, "orbitals_of_the_edges_r2scan": {"valence": {"O 2p": 0.984, "Ga 4p": 0.005, "Ga 3d": 0.006}, "conduction": {"O 2s": 0.309, "O 2p": 0.047, "Al 3s": 0.072, "Ga 4s": 0.555, "Ga 4p": 0.016}}, "gap_eV": {"r²SCAN": 3.467, "HSE06": 4.6, "dielectric-dependent hybrid": 5.659, "that hybrid with spin–orbit coupling": 5.659}, "structure_before_relaxing_A": {"symbols": ["O", "O", "O", "O", "O", "O", "O", "O", "O", "O", "O", "O", "Al", "Ga", "Al", "Ga", "Ga", "Ga", "Ga", "Ga"], "cell": [[12.031, 0.0, 0.0], [0.0, 2.974, 0.0], [-1.389428, 0.0, 5.62705]], "positions": [[1.832278, 0.0, 0.618976], [7.847778, 1.487, 0.618976], [5.610293, 0.0, 1.446152], [11.625793, 1.487, 1.446152], [9.342457, 0.0, 2.459021], [3.326957, 1.487, 2.459021], [1.299115, 0.0, 3.168029], [7.314615, 1.487, 3.168029], [5.031279, 0.0, 4.180898], [-0.984221, 1.487, 4.180898], [8.809294, 0.0, 5.008075], [2.793794, 1.487, 5.008075], [7.50418, 0.0, 1.766894], [1.48868, 1.487, 1.766894], [3.137393, 0.0, 3.860156], [9.152893, 1.487, 3.860156], [10.663377, 0.0, 1.153545], [4.647877, 1.487, 1.153545], [-0.021805, 0.0, 4.473505], [5.993695, 1.487, 4.473505]]}, "structure_after_relaxing_A": {"symbols": ["O", "O", "O", "O", "O", "O", "O", "O", "O", "O", "O", "O", "Al", "Ga", "Al", "Ga", "Ga", "Ga", "Ga", "Ga"], "cell": [[12.031, 0.0, 0.0], [0.0, 2.974, 0.0], [-1.392103, 0.0, 5.624868]], "positions": [[1.887959, 0.0, 0.627967], [7.81489, 1.487, 0.657035], [5.651659, -0.0, 1.436089], [11.634934, 1.487, 1.441801], [9.28224, 0.0, 2.427054], [3.363568, 1.487, 2.508157], [1.356657, -0.0, 3.197814], [7.27533, 1.487, 3.116711], [4.987238, 0.0, 4.18878], [-0.996037, 1.487, 4.183067], [8.750939, -0.0, 4.996901], [2.824007, 1.487, 4.967833], [7.462554, 0.0, 1.771528], [1.499101, 1.487, 1.797265], [3.176344, -0.0, 3.85334], [9.139796, 1.487, 3.827603], [10.616364, -0.0, 1.136373], [4.632333, 1.487, 1.130732], [0.022533, 0.0, 4.488496], [6.006564, 1.487, 4.494136]]}}], "superlattice": {"thicknesses_A": {"β-Al₀.₅Ga₁.₅O₃": 14.1, "β-AlGaO₃": 13.8}, "atoms_held": [1, 4, 7, 10, 13, 16, 19, 21, 23, 25, 26, 28, 31, 34, 37, 39, 41, 44, 46, 48, 51, 53, 54, 56, 58, 60, 63, 66, 69, 72, 75, 78, 80, 82, 85, 88, 91, 93, 95, 98], "structure_before_relaxing_A": {"symbols": ["O", "O", "O", "O", "O", "O", "O", "O", "O", "O", "O", "O", "O", "O", "O", "O", "O", "O", "O", "O", "O", "O", "O", "O", "O", "O", "O", "O", "O", "O", "Al", "Al", "Al", "Ga", "Ga", "Ga", "Al", "Al", "Ga", "Ga", "Ga", "Ga", "Ga", "Ga", "Ga", "Ga", "Ga", "Ga", "Ga", "Ga", "O", "O", "O", "O", "O", "O", "O", "O", "O", "O", "O", "O", "O", "O", "O", "O", "O", "O", "O", "O", "O", "O", "O", "O", "O", "O", "O", "O", "O", "O", "Al", "Al", "Al", "Al", "Al", "Al", "Al", "Al", "Al", "Al", "Ga", "Ga", "Ga", "Ga", "Ga", "Ga", "Ga", "Ga", "Ga", "Ga"], "cell": [[12.031, 0.0, 0.0], [0.0, 2.974, 0.0], [5.012842, 0.0, 27.901648]], "positions": [[1.887959, 0.0, 0.627967], [12.526856, 0.0, 6.252835], [11.134753, 0.0, 11.877703], [7.81489, 1.487, 0.657035], [6.422787, 1.487, 6.281903], [5.030684, 1.487, 11.906771], [5.651659, 0.0, 1.436089], [4.259556, 0.0, 7.060957], [2.867453, 0.0, 12.685825], [11.634934, 1.487, 1.441801], [10.242831, 1.487, 7.066669], [8.850728, 1.487, 12.691537], [9.28224, 0.0, 2.427054], [7.890137, 0.0, 8.051922], [6.498034, 0.0, 13.67679], [3.363568, 1.487, 2.508157], [1.971465, 1.487, 8.133025], [12.610362, 1.487, 13.757893], [1.356657, 0.0, 3.197814], [11.995554, 0.0, 8.822682], [7.27533, 1.487, 3.116711], [5.883227, 1.487, 8.741579], [4.987238, 0.0, 4.18878], [3.595135, 0.0, 9.813648], [11.034963, 1.487, 4.183067], [9.64286, 1.487, 9.807935], [8.750939, 0.0, 4.996901], [7.358836, 0.0, 10.621769], [2.824007, 1.487, 4.967833], [13.462904, 1.487, 10.592701], [7.462554, 0.0, 1.771528], [6.070451, 0.0, 7.396396], [4.678348, 0.0, 13.021264], [1.499101, 1.487, 1.797265], [12.137998, 1.487, 7.422133], [10.745895, 1.487, 13.047001], [3.176344, 0.0, 3.85334], [1.784241, 0.0, 9.478208], [9.139796, 1.487, 3.827603], [7.747693, 1.487, 9.452471], [10.616364, 0.0, 1.136373], [9.224261, 0.0, 6.761241], [7.832158, 0.0, 12.386109], [4.632333, 1.487, 1.130732], [3.24023, 1.487, 6.7556], [13.879127, 1.487, 12.380468], [12.053533, 0.0, 4.488496], [10.66143, 0.0, 10.113364], [6.006564, 1.487, 4.494136], [4.614461, 1.487, 10.119004], [9.652396, 0.0, 17.478067], [8.237236, 0.0, 23.013858], [3.636896, 1.487, 17.478067], [14.252736, 1.487, 23.013858], [13.50675, 0.0, 18.268197], [12.09159, 0.0, 23.803987], [7.49125, 1.487, 18.268197], [6.07609, 1.487, 23.803987], [5.113193, 0.0, 19.25591], [15.729033, 0.0, 24.791702], [11.128693, 1.487, 19.25591], [9.713533, 1.487, 24.791702], [10.573131, 0.0, 14.40422], [9.157971, 0.0, 19.940011], [7.742811, 0.0, 25.475802], [4.557631, 1.487, 14.40422], [15.173471, 1.487, 19.940011], [13.758311, 1.487, 25.475802], [14.210574, 0.0, 15.391934], [12.795414, 0.0, 20.927725], [11.380254, 0.0, 26.463516], [8.195074, 1.487, 15.391934], [6.779914, 1.487, 20.927725], [5.364754, 1.487, 26.463516], [6.033929, 0.0, 16.182064], [4.618769, 0.0, 21.717854], [15.234609, 0.0, 27.253645], [12.049429, 1.487, 16.182064], [10.634269, 1.487, 21.717854], [9.219109, 1.487, 27.253645], [15.335506, 0.0, 18.589416], [13.920346, 0.0, 24.125208], [9.320006, 1.487, 18.589416], [7.904846, 1.487, 24.125208], [12.381818, 0.0, 15.070715], [10.966658, 0.0, 20.606505], [9.551498, 0.0, 26.142296], [6.366318, 1.487, 15.070715], [4.951158, 1.487, 20.606505], [15.566998, 1.487, 26.142296], [6.462884, 0.0, 17.960702], [5.047724, 0.0, 23.496494], [12.478384, 1.487, 17.960702], [11.063224, 1.487, 23.496494], [9.22344, 0.0, 15.699428], [7.80828, 0.0, 21.23522], [6.39312, 0.0, 26.77101], [3.20794, 1.487, 15.699428], [13.82378, 1.487, 21.23522], [12.40862, 1.487, 26.77101]]}, "structure_after_relaxing_A": {"symbols": ["O", "O", "O", "O", "O", "O", "O", "O", "O", "O", "O", "O", "O", "O", "O", "O", "O", "O", "O", "O", "O", "O", "O", "O", "O", "O", "O", "O", "O", "O", "Al", "Al", "Al", "Ga", "Ga", "Ga", "Al", "Al", "Ga", "Ga", "Ga", "Ga", "Ga", "Ga", "Ga", "Ga", "Ga", "Ga", "Ga", "Ga", "O", "O", "O", "O", "O", "O", "O", "O", "O", "O", "O", "O", "O", "O", "O", "O", "O", "O", "O", "O", "O", "O", "O", "O", "O", "O", "O", "O", "O", "O", "Al", "Al", "Al", "Al", "Al", "Al", "Al", "Al", "Al", "Al", "Ga", "Ga", "Ga", "Ga", "Ga", "Ga", "Ga", "Ga", "Ga", "Ga"], "cell": [[12.031, 0.0, 0.0], [0.0, 2.974, 0.0], [5.012842, 0.0, 27.901648]], "positions": [[1.868913, 0.0, 0.618437], [12.526856, 0.0, 6.252835], [11.127498, 0.0, 11.87235], [7.822969, 1.487, 0.663648], [6.422787, 1.487, 6.281903], [5.045159, 1.487, 11.909185], [5.657733, -0.0, 1.439618], [4.259556, 0.0, 7.060957], [2.884446, 0.0, 12.692495], [11.625558, 1.487, 1.461606], [10.242831, 1.487, 7.066669], [8.837127, 1.487, 12.667825], [9.284998, 0.0, 2.425353], [7.890137, 0.0, 8.051922], [6.502295, -0.0, 13.710642], [3.358191, 1.487, 2.506547], [1.971465, 1.487, 8.133025], [12.59815, 1.487, 13.736681], [1.356297, -0.0, 3.198012], [11.995554, 0.0, 8.822682], [7.277324, 1.487, 3.119494], [5.883227, 1.487, 8.741579], [4.986399, 0.0, 4.186029], [3.595135, 0.0, 9.813648], [11.033806, 1.487, 4.194138], [9.64286, 1.487, 9.807935], [8.750939, 0.0, 4.996901], [7.348698, -0.0, 10.619681], [2.824007, 1.487, 4.967833], [13.468793, 1.487, 10.594846], [7.467649, -0.0, 1.780671], [6.070451, 0.0, 7.396396], [4.701962, 0.0, 13.026712], [1.490808, 1.487, 1.791043], [12.137998, 1.487, 7.422133], [10.725582, 1.487, 13.034078], [3.172405, -0.0, 3.852941], [1.784241, 0.0, 9.478208], [9.144416, 1.487, 3.827376], [7.747693, 1.487, 9.452471], [10.615469, 0.0, 1.122216], [9.224261, 0.0, 6.761241], [7.810759, -0.0, 12.38965], [4.63575, 1.487, 1.143986], [3.24023, 1.487, 6.7556], [13.889124, 1.487, 12.380439], [12.053533, 0.0, 4.488496], [10.658578, 0.0, 10.109987], [6.006564, 1.487, 4.494136], [4.6172, 1.487, 10.120177], [9.644554, -0.0, 17.477042], [8.237236, 0.0, 23.013858], [3.642908, 1.487, 17.480364], [14.252736, 1.487, 23.013858], [13.50675, 0.0, 18.268197], [12.090664, 0.0, 23.802095], [7.49125, 1.487, 18.268197], [6.075912, 1.487, 23.811343], [5.113193, 0.0, 19.25591], [15.729078, 0.0, 24.791582], [11.128693, 1.487, 19.25591], [9.716053, 1.487, 24.794862], [10.575043, -0.0, 14.436962], [9.157971, 0.0, 19.940011], [7.745803, 0.0, 25.473745], [4.545664, 1.487, 14.384342], [15.173471, 1.487, 19.940011], [13.754251, 1.487, 25.475324], [14.22789, 0.0, 15.397147], [12.795414, 0.0, 20.927725], [11.38632, -0.0, 26.467071], [8.182765, 1.487, 15.371609], [6.779914, 1.487, 20.927725], [5.357576, 1.487, 26.47623], [6.026683, 0.0, 16.176314], [4.618769, 0.0, 21.717854], [15.22261, 0.0, 27.24482], [12.064335, 1.487, 16.183099], [10.634269, 1.487, 21.717854], [9.226771, 1.487, 27.26068], [15.335506, 0.0, 18.589416], [13.916581, -0.0, 24.125234], [9.320006, 1.487, 18.589416], [7.909511, 1.487, 24.125434], [12.406421, 0.0, 15.074314], [10.966658, 0.0, 20.606505], [9.556683, -0.0, 26.151471], [6.348152, 1.487, 15.058283], [4.951158, 1.487, 20.606505], [15.559901, 1.487, 26.136868], [6.459737, 0.0, 17.957395], [5.047724, 0.0, 23.496494], [12.480636, 1.487, 17.961371], [11.063224, 1.487, 23.496494], [9.203487, -0.0, 15.703752], [7.80828, 0.0, 21.23522], [6.39194, 0.0, 26.755741], [3.217294, 1.487, 15.699858], [13.82378, 1.487, 21.23522], [12.411382, 1.487, 26.784135]]}}, "run_times": ["r²SCAN relaxation of a strained layer in the DFT code, 2 runs (20 atoms): 27 to 29 s each on 16 vCPUs (Intel Xeon).", "r²SCAN bands and permittivity of a strained layer in the DFT code, 2 runs (20 atoms): 81 to 99 s each on 16 vCPUs (AMD EPYC).", "r²SCAN, HSE06, dielectric-dependent hybrid and spin–orbit levels of a strained layer in the DFT code, 2 runs (20 atoms): 67 to 83 s each on 16 vCPUs (AMD EPYC, Intel Xeon).", "r²SCAN relaxation of the superlattice (100 atoms): 101 s on 16 vCPUs (Intel Xeon)."]}